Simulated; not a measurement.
{"formula": "YAg3", "space_group": "Pmmn", "property": "relaxed structure and formation energy", "method": {"name": "r²SCAN", "program": "dft", "known_error": "On alloys and other crystals with few anions or none in our tests, it missed measured formation enthalpies by 0.05 eV per atom and volumes by 1.5% on average. Its competing phases and elements may have used any of our builds. Put on one zero, their energies agreed within 0.13 meV per atom in nine of ten, but about one magnetic run in fifty ended in another state."}, "notes": ["A learned potential took the relaxation's first steps, and DFT finished it. No distortion of lower symmetry was looked for, except any that an order of spins or orbitals brings, so the crystal may be unstable against one.", "The hull is built from a list of measured and predicted phases of these elements, in the same method. Most of those were relaxed by a learned potential and then loosely by DFT, which in a few left the potential's cell as it was.", "In our tests the cohesive energies of 22 transition metals missed by 0.4 eV per atom on average, and a compound carries its elements' errors in proportion.", "The states at the Fermi level are averaged over about 0.1 eV.", "A label such as Ag1 counts that element's sites, in the structure's order.", "The formation energy is relative to hcp Y (ferromagnetic in r²SCAN, unlike the real metal; the moments lower that metal by about 40 meV per Y atom) and fcc Ag."], "structure": {"origin_choice": 2, "cell": {"a": 4.996, "b": 6.177, "c": 5.206}, "sites": [["Y", "2a", 0.25, 0.25, 0.1516], ["Ag", "2b", 0.25, 0.75, 0.1857], ["Ag", "4e", 0.25, 0.5055, 0.6582]], "relaxed_in": "r²SCAN", "before_relaxation": {"source": "a calculated one from the Alexandria database", "space_group": "Pmmn", "origin_choice": 2, "cell": {"a": 5.031, "b": 6.29, "c": 5.227}, "sites": [["Y", "2a", 0.25, 0.25, 0.1541], ["Ag", "2b", 0.25, 0.75, 0.1851], ["Ag", "4e", 0.25, 0.5056, 0.6612]]}}, "values": {"formation_energy_eV_per_atom": -0.25, "energy_above_hull_meV_per_atom": 12, "cohesive_energy_eV_per_atom": 3.43, "band_gap_eV": 0.0, "states_at_fermi_level_per_eV_per_atom": 0.41, "unenhanced_sommerfeld_coefficient_mJ_per_K2_per_mol_of_atoms": 0.96, "density_g_per_cm3": 8.53, "volume_Å3_per_atom": 20.09, "magnetic_order": "none", "dimensions_of_bonding": 3, "is_polar": false, "nearest_neighbours_Å": {"Ag–Ag": 2.89, "Y–Ag": 3.01}, "neighbours": {"Y": "12 Ag at 3.01 to 3.09 Å [anticuboctahedron]", "Ag1": "8 Ag (2 at 2.89, 4 at 3.06 and 2 at 3.13 Å) and 4 Y (2 at 3.05 and 2 at 3.09 Å) [anticuboctahedron]", "Ag2": "8 Ag at 2.89 to 3.16 Å and 4 Y (1 at 3.01, 1 at 3.07 and 2 at 3.08 Å) [anticuboctahedron]"}, "lowest_mixture_of_other_formulas": [{"formula": "Y14Ag51", "space_group": "P-6", "share_of_atoms": 0.707, "formation_energy_eV_per_atom": -0.239, "structure_is_from": "the Materials Project"}, {"formula": "YAg2", "space_group": "I4/mmm", "share_of_atoms": 0.293, "formation_energy_eV_per_atom": -0.315, "structure_is_from": "the Materials Project"}], "energy_above_that_mixture_meV_per_atom": 12}, "notes_on_the_results": {"notes": ["Learned potentials relaxed some other structures of this formula and put them higher, and DFT didn't calculate them, so one may still be lower. The nearest are in space groups I4/mmm, P6_3/mmc and Fm-3m, and are estimated to lie about 35, 40 and 45 meV per atom higher.", "The relaxed crystal is itself among the listed phases, one built by analogy with a form of YAu₃.", "No lower state came from starting with parallel or opposed spins."]}, "run_times": {"relaxation_and_ground_state": ["The learned potential PET-MAD, first guess at the structure, which DFT may not use (8 atoms): 9 s on 4 vCPUs (AMD EPYC).", "r²SCAN single point, 10 runs (8 atoms): from 6 s (192 k-points, light settings) to 19 s (560 k-points) on 4 vCPUs (AMD EPYC), summing to 1.7 min.", "r²SCAN single point, 4 runs (16 atoms, spin-polarised, light settings): from 11 s (96 k-points) to 16 s (5×5×5 k-mesh) on 16 vCPUs (AMD EPYC), summing to 53 s.", "r²SCAN relaxation (8 atoms, 240 k-points, 5 steps): 10 s on 16 vCPUs (AMD EPYC).", "r²SCAN single point with band energies (8 atoms, 300 k-points, bands at 255 k-points): 11 s on 16 vCPUs (AMD EPYC).", "Together these used 27 vCPU-minutes."]}}